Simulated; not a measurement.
{"material": "amorphous Al₇₆Si₁₄Sr₁₀ oxide", "family": "amorphous high-κ oxides", "design": {"base": "Al", "second": "Si", "second_percent": 14, "third": "Sr", "third_percent": 10, "fourth": null, "fourth_percent": 0, "nitrogen": 0}, "nominal_atomic_percent": {"Al": 30.16, "O": 60.32, "Si": 5.56, "Sr": 3.97}, "method": "The learned potential PET-MAD-S 1.6 cooled 6 melts of about 100 atoms (starting temperature 3100 to 3600 K) at 67 to 79 K/ps, with its pressure corrected to DFT's, to 45% of their starting temperature, and then to 300 K in a few ps. r²SCAN+rVV10 then relaxed each glass's atoms and volume at 0 K. Springs kept the hot anions from pairing. So fast a quench leaves more disorder than a real glass has, and the composition may really crystallise or unmix. VASP then calculated the cells in r²SCAN+rVV10 at one k-point, without spin. A cell counts as relaxed if no force is over 0.15 eV/Å. A learned potential proposes how the ions follow a strain or a field, and directions in which it slides are pinned. That can leave one cell's modulus a fifth too high. The moduli are Voigt's averages, an upper bound. Neighbours are counted within 1.32 times the cation's usual distance to its three nearest anions, and their means are over the cations. The mean bond length averages each kind of bond's median. The formation energy is from the elements' crystals and molecules, whose runs had their own cutoff and k-meshes, with no correction. The electrons' responses are plain r²SCAN's. The spectrum is of independent electrons on a finer mesh, with the empty bands raised by HSE06's shift. Tauc's line is fitted where α is 30,000 to 200,000 per cm, and no gap is given where it ends well below the cells' lowest transitions. The index is at 633 nm, from ε∞ in a finite field, with that spectrum's dispersion.", "check_against_measurements": {"summary": "Against measurements on dense films and bulk glasses of oxides and oxynitrides, this method's mean error, and its root-mean-square error in a change, were: density 1% low and 5% (45 cases); Young's modulus 18% low and 21% (29 cases); index 1% high and 3% (34 cases); dielectric constant κ 3% low and 37% (76 cases); Tauc gap 13% low and 23% (31 cases, and 1 with no value). Over amorphous materials of all sorts, they were 1% high and 2% for 50 bond lengths, and 1% high and 13% for 53 coordination numbers. No formation energy or thermal conductivity was compared.", "properties": {"density": {"bar": "met", "least_change_taken_as_resolved": "12%"}, "Young's modulus": {"bar": "missed, with an error in a change of 21% (23% among films), against a bar of 11% and 64% for predicting no change", "least_change_taken_as_resolved": "26%"}, "refractive index": {"bar": "missed, with an error in a change of 4.1% among films, against a bar of 3.5% and 19% for predicting no change", "least_change_taken_as_resolved": "7%"}, "dielectric constant κ": {"bar": "missed, with an error in a change of 37% (45% among films), against a bar of 15% and 90% for predicting no change", "least_change_taken_as_resolved": "57%"}, "Tauc gap": {"bar": "missed, with an error in a change of 23%, against a bar of 9% and 39% for predicting no change", "least_change_taken_as_resolved": "26%"}, "mean bond length": {"bar": "missed, with an error in a change of 2.7% among films, against a bar of 2% and 22% for predicting no change", "least_change_taken_as_resolved": "4%"}, "mean coordination number": {"bar": "missed, with an error in a change of 13% (15% among films), against a bar of 10% and 69% for predicting no change", "least_change_taken_as_resolved": "17%"}}}, "density_g_per_cm3": {"mean": 3.134, "standard_error": 0.058, "cells": 6}, "youngs_modulus_gpa": {"mean": 117.966, "standard_error": 5.649, "cells": 6}, "refractive_index": {"mean": 1.642, "standard_error": 0.016, "cells": 4}, "static_dielectric_constant": {"mean": 8.123, "standard_error": 0.502, "cells": 4}, "tauc_gap_ev": {"mean": 5.724, "standard_error": 0.05, "cells": 4}, "mean_coordination": {"mean": 4.667, "standard_error": 0.051, "cells": 6}, "mean_bond_length_angstrom": {"mean": 1.912, "standard_error": 0.011, "cells": 6}, "formation_energy_ev_per_atom": {"mean": -3.202, "standard_error": 0.007, "cells": 6}, "reuss_lower_bound_on_youngs_modulus_gpa": 104.288, "neighbours": {"Al": {"O": {"number": 4.389, "median_distance_angstrom": 1.795}}, "O": {"Al": {"number": 2.194, "median_distance_angstrom": 1.795}, "Si": {"number": 0.367, "median_distance_angstrom": 1.625}, "Sr": {"number": 0.511, "median_distance_angstrom": 2.623}}, "Si": {"O": {"number": 4.0, "median_distance_angstrom": 1.625}}, "Sr": {"O": {"number": 7.667, "median_distance_angstrom": 2.623}}}, "spectrum": {"note": "Near and below the gap it includes the defect states that so fast a quench leaves.", "photon_energy_ev": [4.7, 5.2, 5.7, 6.2, 6.7, 7.2, 7.7, 8.2, 8.7], "epsilon_2": [0.0, 0.001, 0.014, 0.06, 0.168, 0.332, 0.539, 0.759, 1.036]}, "notes_on_the_results": {"remarks": ["HSE06's highest filled and lowest empty levels at Γ, which may be a defect's, lie 5.62, 5.53, 5.34, 5.26 eV apart in the cells. It puts the six levels on each side of the gap 1.13 eV further apart, on average, than r²SCAN does.", "Tauc's line is fitted to the cells' mean r²SCAN spectrum of independent electrons, raised by that much, where α is 30,000 to 200,000 cm⁻¹. α first reaches 10,000 cm⁻¹ at 6.20 eV and 100,000 cm⁻¹ at 7.65 eV.", "The cells' own indices are 1.654, 1.631, 1.604, 1.678, and those cells' mean density is 3.145 g/cm³."]}, "run_times": ["melt and quench on the learned potential PET-MAD-S 1.6 (with VASP's single points, to correct its pressure), 6 runs (98 to 101 atoms): 5,222 to 5,938 s each on 4 vCPUs (AMD EPYC).", "r²SCAN+rVV10 relaxation in VASP, 6 runs (98 to 101 atoms): 198 to 329 s each on 16 vCPUs (AMD EPYC, Intel Xeon).", "r²SCAN response to a field in VASP, 4 runs (98 to 101 atoms): 835 to 1,377 s each on 16 vCPUs (AMD EPYC).", "r²SCAN+rVV10 force constants in VASP, 4 runs (98 to 101 atoms): 482 to 678 s each on 16 vCPUs (AMD EPYC).", "r²SCAN+rVV10 elastic constants in VASP, 6 runs (98 to 101 atoms): 632 to 1,698 s each on 16 vCPUs (AMD EPYC, Intel Xeon).", "HSE06 levels in VASP, 4 runs (98 to 101 atoms): 130 to 222 s each on 16 vCPUs (AMD EPYC).", "r²SCAN optical spectrum in VASP, 4 runs (98 to 101 atoms): 396 to 1,027 s each on 16 vCPUs (AMD EPYC)."]}